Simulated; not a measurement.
{"material": "GaN with La on 25% of the cation sites, stress-free", "wanted": "its permittivity, stiffness and piezoelectric constants", "series": ["GaN with 12 X on cation sites, in a cell of 48 formula units, stress-free: the element X changes", "GaN with n La on cation sites, in a cell of 48 formula units, stress-free: the number n changes"], "method": "Plane-wave PAW DFT in our DFT code, at 0 K, in a neutral periodic cell of 48 formula units, Ga36La12N48, with a smooth cutoff centred at 570 eV (510 in HSE06). Structures were searched with the learned potential PET-MAD, and relaxed on the forces of r²SCAN+rVV10. The cations are in one fixed quasi-random arrangement. The cell's a and c are relaxed, and it keeps its hexagonal shape. Values in r²SCAN, PBEsol, LDA and HSE06 are each relaxed again in that functional, on its own lattice. Gaps are between the last filled and the first empty level on four k-points that include Γ, after a search for lower electronic states. Optical permittivities and Born charges are by perturbation theory, on k-points that our DFT code refines. The ions' harmonic response, the stiffness and the Berry phases are by finite differences on a shifted 2×2×2 k-mesh, and in HSE06 on those four points.", "definitions": "Permittivities are relative and at fixed strain, stiffnesses are at fixed field, and piezoelectric constants are the proper ones. All are those of one domain, with no part from moving walls, hopping defects or a change of phase. Axis 3 is c, from a cation to the anion that it bonds along c, and the tensors are averaged about it. d33f = e33/C33 and e31f = e31 − e33·C13/C33 are a clamped film's, kt² = e33²/(e33² + ε₀·ε33·C33), and the sound speed is the longitudinal one at open circuit. The effective polar frequency is that at which one vibration with all the Born charges' strength would give the ions' part of the permittivity. The shifts are means along axis 3, for a field or a strain along it, and linearity is tested only there. Coordinations are Hoppe's effective ones.", "known_errors": ["Mean errors of r²SCAN+rVV10 against measurements at room temperature, with marks that were set beforehand: undoped wurtzites' stiffness, 5% on 15 values (mark 10%); undoped wurtzites' piezoelectric constants, 17% on 6 values (mark 20%); undoped wurtzites' static permittivity, 8% on 5 values (mark 15%); d33 in wurtzite alloys other than AlScN, 57% on 4 values (mark 30%), which misses; their gain in d33, 37% on 6 changes with doping (mark 50%); wurtzites' optical permittivity, 12% on 11 values (mark 10%) and 37% on 5 changes with doping (mark 50%), which misses.", "For GaN alone, the sizes were off by these amounts: static permittivity +0 to +1% (2 values); stiffness −2 to +5% (5 values); optical permittivity +1% (1 value).", "Most alloys' measured values are films' or resonators', and laboratories differ by up to about half, so that error may not all be the method's. Strained films, GaN's piezoelectric constants and hosts other than AlN, GaN and ZnO weren't checked against measurements.", "Against denser k-meshes, in three alloys, the semilocal permittivities, stiffnesses and e33 moved by 0.2% at most, and the shears' e by under 2%.", "In 8 polar cells VASP, along our DFT code's patterns of shifts, differed on average by 12.6% in the ions' part of ε33, 1.2% in e33 and 0.3% in C33.", "In 12 nitride alloys, the standard deviation between two or three quasi-random arrangements was 0 to 8% in e33, 1 to 12% in d33f and 0 to 5% in ε33."], "phases": {"wurtzite": {"static_permittivity_33": {"r²SCAN+rVV10": 17.19, "r²SCAN": 17.23, "PBEsol": 18.32, "LDA": 17.95, "HSE06": 16.2}, "static_permittivity_11": {"r²SCAN+rVV10": 14.72, "r²SCAN": 14.74, "PBEsol": 15.45, "LDA": 15.17, "HSE06": 13.73}, "optical_permittivity_33": {"r²SCAN+rVV10": 6.59, "r²SCAN": 6.55, "PBEsol": 7.26, "LDA": 7.14, "HSE06": 6.01}, "optical_permittivity_11": {"r²SCAN+rVV10": 6.55, "r²SCAN": 6.52, "PBEsol": 7.22, "LDA": 7.1, "HSE06": 5.98}, "e33_C_per_m2": {"r²SCAN+rVV10": 1.03, "r²SCAN": 0.94, "PBEsol": 1.1, "LDA": 1.18, "HSE06": 0.97}, "e31_C_per_m2": {"r²SCAN+rVV10": -0.74, "r²SCAN": -0.68, "PBEsol": -0.77, "LDA": -0.85, "HSE06": -0.66}, "e15_C_per_m2": {"r²SCAN+rVV10": -0.57, "r²SCAN": -0.51, "PBEsol": -0.54, "LDA": -0.6, "HSE06": -0.48}, "d33_pm_per_V": {"r²SCAN+rVV10": 7.9, "r²SCAN": 7.2, "PBEsol": 9.3, "LDA": 9.5, "HSE06": 7.1}, "d31_pm_per_V": {"r²SCAN+rVV10": -4.6, "r²SCAN": -4.2, "PBEsol": -5.3, "LDA": -5.5, "HSE06": -4.1}, "d15_pm_per_V": {"r²SCAN+rVV10": -10.8, "r²SCAN": -9.4, "PBEsol": -10.8, "LDA": -11.6, "HSE06": -8.3}, "d33f_pm_per_V": {"r²SCAN+rVV10": 4.17, "r²SCAN": 3.83, "PBEsol": 4.78, "LDA": 4.81, "HSE06": 3.87}, "e31f_C_per_m2": {"r²SCAN+rVV10": -1.16, "r²SCAN": -1.06, "PBEsol": -1.24, "LDA": -1.35, "HSE06": -1.05}, "thickness_coupling_kt2_percent": {"r²SCAN+rVV10": 2.7, "r²SCAN": 2.3, "PBEsol": 3.2, "LDA": 3.4, "HSE06": 2.5}, "C33_GPa": {"r²SCAN+rVV10": 246, "r²SCAN": 244, "PBEsol": 231, "LDA": 245, "HSE06": 250}, "C11_GPa": {"r²SCAN+rVV10": 221, "r²SCAN": 219, "PBEsol": 209, "LDA": 221, "HSE06": 226}, "C12_GPa": {"r²SCAN+rVV10": 113, "r²SCAN": 109, "PBEsol": 106, "LDA": 114, "HSE06": 109}, "C13_GPa": {"r²SCAN+rVV10": 101, "r²SCAN": 98, "PBEsol": 97, "LDA": 105, "HSE06": 99}, "C44_GPa": {"r²SCAN+rVV10": 53, "r²SCAN": 54, "PBEsol": 50, "LDA": 52, "HSE06": 58}, "sound_speed_along_c_km_per_s": {"r²SCAN+rVV10": 6.35, "r²SCAN": 6.34, "PBEsol": 6.15, "LDA": 6.26, "HSE06": 6.41}, "gap_eV": {"r²SCAN+rVV10": 1.54, "r²SCAN": 1.56, "PBEsol": 1.18, "LDA": 1.27, "HSE06": 2.37}, "lattice_constants_A": {"r²SCAN+rVV10": [3.375, 5.41], "r²SCAN": [3.385, 5.424], "PBEsol": [3.377, 5.401], "LDA": [3.345, 5.355], "HSE06": [3.386, 5.412]}, "what_explains_them_in_r²SCAN+rVV10": {"c_over_a": 1.603, "mean_u": 0.3815, "least_and_most_buckling_of_a_column_A": [0.14, 0.82], "volume_per_cation_site_A3": 26.68, "density_g_per_cm3": 6.288, "by_element": {"Ga": {"coordination": 3.9, "bond_A": 1.973, "bader_charge_e": 1.61, "born_charge_11_33_e": [2.72, 2.8], "shift_against_N_pm_per_MV_per_cm": 0.37, "shift_against_N_pm_per_percent_of_strain": 0.68}, "La": {"coordination": 4.1, "bond_A": 2.369, "bader_charge_e": 1.84, "born_charge_11_33_e": [3.87, 4.07], "shift_against_N_pm_per_MV_per_cm": 0.76, "shift_against_N_pm_per_percent_of_strain": 1.95}, "N": {"coordination": 3.3, "bond_A": 1.996, "bader_charge_e": -1.67, "born_charge_11_33_e": [-3.01, -3.11]}}, "largest_shear_stress_that_the_held_shape_leaves_GPa": 1.6, "effective_polar_frequency_11_33_per_cm": [414, 376], "ions'_part_of_the_permittivity_33": {"linear": 10.59, "between fields of ±1 MV/cm": 10.6}, "with_the_ions_clamped": {"e33_C_per_m2": -0.98, "C33_GPa": 337}, "ions'_part_of_e33_C_per_m2": {"linear": 2.0, "between strains of ±0.5%": 2.0}}}}, "changes": {"from": "GaN, stress-free", "the wurtzite phase's static permittivity along c": {"r²SCAN+rVV10": 6.65, "r²SCAN": 6.6, "PBEsol": 7.13, "LDA": 7.25, "HSE06": 5.92, "methods_agree_on_the_sign": "yes"}, "the wurtzite phase's e33, in C/m²": {"r²SCAN+rVV10": 0.24, "r²SCAN": 0.21, "PBEsol": 0.35, "LDA": 0.37, "HSE06": 0.2, "methods_agree_on_the_sign": "yes"}, "the wurtzite phase's d33 with its plane clamped, in pm/V": {"r²SCAN+rVV10": 2.21, "r²SCAN": 2.01, "PBEsol": 2.82, "LDA": 2.83, "HSE06": 1.95, "methods_agree_on_the_sign": "yes"}, "the wurtzite phase's thickness coupling kt², in %": {"r²SCAN+rVV10": 1.1, "r²SCAN": 0.9, "PBEsol": 1.7, "LDA": 1.7, "HSE06": 0.9, "methods_agree_on_the_sign": "yes"}, "the wurtzite phase's C33, in GPa": {"r²SCAN+rVV10": -158, "r²SCAN": -155, "PBEsol": -151, "LDA": -164, "HSE06": -151, "methods_agree_on_the_sign": "yes"}}, "r²SCAN+rVV10_structure_of_the_wurtzite_phase": {"cell_A": [[10.124, 0.0, 0.0], [0.0, 11.69, 0.0], [0.0, 0.0, 10.82]], "fractional_positions": {"Ga": "0.0029 0.0116 0.9908; 0.1568 0.2559 0.0026; 0.9938 0.1593 0.2444; 0.1614 0.4109 0.2373; 0.9882 0.0037 0.5005; 0.1336 0.2581 0.4925; 0.9837 0.1726 0.7450; 0.1490 0.4158 0.7516; 0.9977 0.4989 0.9905; 0.0096 0.6753 0.2580; 0.1555 0.9266 0.2692; 0.9842 0.4982 0.5044; 0.1495 0.7590 0.5065; 0.9828 0.6619 0.7394; 0.1495 0.9172 0.7428; 0.3213 0.1810 0.2703; 0.5087 0.4043 0.2693; 0.5119 0.2452 0.4867; 0.3299 0.4969 0.0094; 0.5031 0.7456 0.9946; 0.5157 0.9272 0.2658; 0.5166 0.7494 0.5111; 0.5156 0.9058 0.7415; 0.8349 0.2470 0.9863; 0.6768 0.1542 0.2677; 0.6841 0.9924 0.5017; 0.8301 0.2494 0.5074; 0.6744 0.1563 0.7345; 0.8408 0.4183 0.7508; 0.6644 0.5060 0.9965; 0.8347 0.7441 0.9868; 0.8495 0.9198 0.2535; 0.6807 0.5034 0.5122; 0.8342 0.7498 0.5051; 0.6841 0.6710 0.7507; 0.8475 0.9126 0.7419", "La": "0.1242 0.7593 0.0040; 0.3391 0.9942 0.0195; 0.5162 0.2689 0.0297; 0.3412 0.0008 0.4885; 0.3075 0.1566 0.7440; 0.5139 0.4017 0.7361; 0.3426 0.6702 0.2439; 0.3114 0.4877 0.4827; 0.3302 0.6796 0.7493; 0.6851 0.9909 0.9954; 0.8524 0.4068 0.2459; 0.6789 0.6784 0.2416", "N": "0.0052 0.0033 0.1823; 0.1507 0.2476 0.1870; 0.9852 0.1628 0.4311; 0.1100 0.4067 0.4121; 0.9959 0.0115 0.6824; 0.1231 0.2651 0.6740; 0.9976 0.1719 0.9315; 0.1597 0.4171 0.9390; 0.0346 0.5273 0.1682; 0.1586 0.7712 0.2190; 0.9924 0.6619 0.4409; 0.1344 0.9149 0.4451; 0.9967 0.5015 0.6867; 0.1260 0.7604 0.6884; 0.9649 0.6436 0.9152; 0.1544 0.9446 0.9186; 0.3324 0.0100 0.2468; 0.5058 0.2365 0.2460; 0.3155 0.2117 0.4474; 0.5301 0.4117 0.4523; 0.3334 0.9553 0.7012; 0.5117 0.2090 0.6625; 0.3221 0.1877 0.9573; 0.4962 0.4484 0.9418; 0.3389 0.4597 0.1972; 0.5054 0.7924 0.1672; 0.3310 0.6957 0.4794; 0.5384 0.9009 0.4402; 0.3081 0.4838 0.6930; 0.5353 0.7500 0.6863; 0.3342 0.6624 0.9885; 0.5067 0.8909 0.9157; 0.6788 0.9980 0.2155; 0.8266 0.2190 0.1706; 0.6789 0.1572 0.4470; 0.8277 0.4127 0.4615; 0.6816 0.9917 0.6887; 0.8265 0.2540 0.6881; 0.6813 0.1764 0.9115; 0.8312 0.4133 0.9440; 0.6470 0.4842 0.1774; 0.8719 0.7664 0.1686; 0.6739 0.6614 0.4565; 0.8399 0.9100 0.4381; 0.6982 0.5152 0.6933; 0.8354 0.7545 0.6848; 0.6699 0.6682 0.9449; 0.8733 0.8981 0.9218"}}, "run_times": ["one phase's search with PET-MAD, and its r²SCAN+rVV10 relaxations in our DFT code (96 atoms): 281 s on 4 vCPUs (AMD EPYC).", "one phase's search with PET-MAD, and its r²SCAN+rVV10 relaxations in our DFT code (96 atoms): 156 s on 8 vCPUs (AMD EPYC).", "r²SCAN+rVV10 relaxations and responses to fields and strains, for 1 phase, in our DFT code (96 atoms): 157 s on one H100.", "the phases relaxed again in r²SCAN, in our DFT code, with steps from PET-MAD (96 atoms): 87 s on 4 vCPUs (AMD EPYC).", "r²SCAN relaxations and responses to fields and strains, for 1 phase, in our DFT code (96 atoms): 105 s on one H200.", "the phases relaxed again in PBEsol, in our DFT code, with steps from PET-MAD (96 atoms): 69 s on 4 vCPUs (AMD EPYC).", "PBEsol relaxations and responses to fields and strains, for 1 phase, in our DFT code (96 atoms): 89 s on one H200.", "the phases relaxed again in LDA, in our DFT code, with steps from PET-MAD (96 atoms): 78 s on 4 vCPUs (AMD EPYC).", "LDA relaxations and responses to fields and strains, for 1 phase, in our DFT code (96 atoms): 82 s on one H200.", "HSE06 relaxations and responses to fields and strains, for 1 phase, in our DFT code (96 atoms): 266 s on one H200."]}